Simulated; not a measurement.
{"formula": "Zn2Fe3VO8", "space_group": "C2/m", "property": "dielectric response", "method": {"name": "r²SCAN+U (U = 2.5 eV on Fe and 1 eV on V) finite displacements for the vibrations and the Born charges, by forces and Berry phases, and HSE06 perturbation theory for the electronic permittivity, at 0 K, in its magnetic order and averaged over that order's domains", "program": "dft", "known_error": "In our tests of this method on magnetic insulators in which HSE06 gave a value, most of them with a U, the electronic permittivity was typically 5% from the measured one (12 crystals, whose mean errors reached 10%), and the static one typically 7% (15, many measured at room temperature, whose mean errors reached 21%)."}, "notes": ["Perturbation theory here doesn't take r²SCAN with spin, so the electronic permittivity is HSE06's, on the same structure.", "The indices and the reflectance, at normal incidence, hold well below the gap and above the vibrations, and the polarisability is by Clausius and Mossotti's relation. A single permittivity is a mean over directions, and the single index and the reflectance follow from the mean electronic permittivity. The principal indices are listed lowest first, and the birefringence is their spread.", "Tensors have x along a and y in the plane of a and b, and a Born tensor is that of the atom at its site's listed position, with a row for each direction of the field. An element's sites are numbered in the structure's order.", "The listed frequencies are harmonic, at Γ and transverse, with each degenerate set given once. Stability away from Γ wasn't calculated.", "The remaining notes are on the crystal's structure and ground state.", "In our tests on oxides, the gap in r²SCAN with a U missed measured ones by 0.5 eV on average, and was about as often too wide as too narrow.", "r²SCAN+U can choose the wrong magnetic order, or give one to a crystal that really has none.", "With a U, an order of the d orbitals can distort a crystal far more than it really does."], "caution": "Some of these results are doubtful; see the notes after them.", "values": {"static_permittivity": 14.9, "electronic_permittivity": 4.82, "ionic_permittivity": 10.1, "refractive_index": 2.2, "principal_refractive_indices": [2.177, 2.185, 2.228], "birefringence": 0.051, "reflectance_below_the_gap": 0.14, "electronic_polarisability_Å3_per_formula_unit": 20.1, "static_permittivity_tensor": [[14.5, 0, -0.2], [0, 15.1, 0], [-0.2, 0, 15.2]], "electronic_permittivity_tensor": [[4.94, 0, -0.07], [0, 4.77, 0], [-0.07, 0, 4.76]], "born_charges_e": [{"site": "Zn", "mean": 2.38, "tensor": [[2.35, 0, -0.03], [0, 2.4, 0], [0, 0, 2.39]]}, {"site": "Fe1", "mean": 3.54, "tensor": [[2.97, 0, -0.08], [0, 2.76, 0], [-0.03, 0, 4.89]]}, {"site": "Fe2", "mean": 3.67, "tensor": [[3.73, 1.02, 0.32], [1.06, 4.29, 0.46], [0.26, 0.46, 2.99]]}, {"site": "V", "mean": 2.79, "tensor": [[2.65, 0, -1.08], [0, 2.53, 0], [-0.87, 0, 3.18]]}, {"site": "O1", "mean": -2.31, "tensor": [[-2.35, 0, -0.04], [0, -2.28, 0], [-0.01, 0, -2.31]]}, {"site": "O2", "mean": -2.25, "tensor": [[-2.23, 0, -0.23], [0, -2.2, 0], [0, 0, -2.32]]}, {"site": "O3", "mean": -2.33, "tensor": [[-2.15, -0.1, 0.27], [0, -2.43, 0.12], [0.1, 0.07, -2.4]]}], "infrared_active_frequencies_cm-1": [123, 138, 146, 150, 161, 173, 216, 230, 304, 315, 338, 354, 356, 360, 373, 393, 404, 424, 480, 480, 533, 540, 554, 637], "permittivity_that_each_adds": [0.0, 0.02, 0.01, 0.0, 0.43, 0.16, 0.2, 0.37, 1.36, 1.44, 0.71, 1.46, 1.17, 0.05, 0.72, 0.42, 0.4, 0.62, 0.0, 0.02, 0.09, 0.23, 0.21, 0.0], "other_optical_frequencies_cm-1": [175, 176, 179, 327, 330, 336, 345, 367, 434, 459, 459, 561, 574, 577, 666], "highest_polar_longitudinal_frequency_cm-1": 668}, "structure": {"cell": {"a": 10.323, "b": 5.95, "c": 5.955, "beta": 124.81}, "sites": [["Zn", "4i", 0.3736, 0, 0.1227], ["Fe", "2a", 0, 0, 0], ["Fe", "4f", 0.25, 0.25, 0.5], ["V", "2c", 0, 0, 0.5], ["O", "4i", 0.238, 0, 0.2571], ["O", "4i", 0.2421, 0, 0.7215], ["O", "8j", 0.0087, 0.2288, 0.2628]], "relaxed_in": "r²SCAN+U (U = 2.5 eV on Fe and 1 eV on V)", "starting_structure": "a guess, made by putting other elements into another crystal's structure, and relaxing or resizing it with learned potentials"}, "ground_state": {"method": "r²SCAN+U", "program": "dft", "energy_above_hull_meV_per_atom": 0, "magnetic_order": "antiferromagnetic", "kind_of_order_is_decided_in_this_method": false}, "notes_on_the_results": {"notes": ["Of the 10.1 that the ions add to the mean permittivity, 1.46 comes from the vibration at 354 cm⁻¹ (kinetic energy 51% O, 27% Fe and 15% V), 1.44 from that at 315 cm⁻¹ (49% Fe, 23% O and 20% Zn) and 1.36 from that at 304 cm⁻¹ (52% Fe, 22% Zn and 20% O). The lowest vibration that adds 0.1 or more is at 161 cm⁻¹ (45% Zn, 29% Fe, 14% O and 13% V), and adds 0.43. The polar vibrations' mean frequency, weighted by what each adds and taken over inverse squares, is 308 cm⁻¹.", "The lowest optical vibration's kinetic energy is 93% Fe, and the highest one's 100% O.", "Where the gap without exact exchange is narrow or closed, as it is here, HSE06's electronic permittivity can be far off.", "The structure's symmetry forbids piezoelectricity.", "A comparison in PBEsol, with a U of 3.5 eV on Fe and 2.4 eV on V, on the crystal relaxed again, gave no result. One of its runs stopped before its end. That relaxation, and any run in PBEsol with phonons or Berry phases, count in this record's times, but not in its values.", "The remaining notes are on the crystal's structure and ground state.", "The crystal's structure is within 0.1 Å of space group R-3m.", "The crystal's relaxation began in space group R-3m with 14 atoms in the primitive cell, and didn't keep that symmetry.", "The magnetic order is undecided, since the lowest states are too close to rank with confidence.", "The gap depends on the order: in r²SCAN+U and on the same k-points, another state, with a net moment of 13.0 μB per formula unit, has a gap that is 0.40 eV narrower."]}, "run_times": {"this_property": ["r²SCAN+U finite-difference Γ-point phonons with their ground state (28 atoms, 81 k-points, spin-polarised): 34 min on 16 vCPUs (AMD EPYC).", "r²SCAN+U single point with Berry-phase polarisation, 51 runs (28 atoms, 7×7×7 k-mesh, spin-polarised): 91 s to 8.9 min each on 16 vCPUs, summing to 3.0 h.", "HSE06 single point (28 atoms, 30 k-points, spin-polarised): 16 min on 16 vCPUs (Intel Xeon).", "HSE06 DFPT permittivity and Born charges with their ground state (28 atoms, 30 k-points, further k-points of its own for the field's response, spin-polarised): 9.5 min on 32 vCPUs (AMD EPYC).", "PBEsol+U single point, 2 runs (28 atoms, 32 k-points, spin-polarised): 23 to 25 s each on 4 vCPUs (AMD EPYC).", "PBEsol+U single point, 2 runs (28 atoms, spin-polarised): 21 s (147 k-points) and 37 s (192 k-points) on 16 vCPUs (AMD EPYC).", "PBEsol+U search for the lowest filling of the orbitals (28 atoms, 15 k-points, spin-polarised, light settings): 2.3 min on 4 vCPUs (AMD EPYC).", "PBEsol+U relaxation (28 atoms, 64 k-points, spin-polarised, 5 steps): 32 s on 16 vCPUs (AMD EPYC).", "PBEsol+U single point with band energies, 3 runs (28 atoms, 147 k-points, spin-polarised): from 26 s (bands at 11 k-points) to 80 s (bands at 150 k-points) on 16 vCPUs (AMD EPYC), summing to 2.4 min.", "PBEsol+U DFPT Γ-point phonons, permittivity and Born charges with their ground state, unfinished (28 atoms, 147 k-points, spin-polarised): 88 min on 32 vCPUs (AMD EPYC).", "Together these used 115 vCPU-hours."]}}